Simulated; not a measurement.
{"formula": "C15H6F4Hg2N2O", "space_group": "P2_1", "property": "orbital make-up of the electronic states", "method": {"name": "r²SCAN+rVV10, with Löwdin's projections of the states", "program": "our DFT code", "known_error": "In our tests on 61 crystals, our DFT code and VASP agreed within 0.05 eV on a centre and 1 point on a share nine times in ten, but another choice of orbitals often changes a share by 10 to 60% of itself, and typically moves a centre by 0.1 eV, or by 0.3 for an early metal's d and 0.7 for a metal's p."}, "notes": ["Our DFT code projects the states on free atoms' orbitals, made orthogonal by Löwdin's method, and our own script averages over energy, so counts and shares are approximate.", "A shell's centre is the mean energy of the middle 80% of its filled states, over all its element's atoms, and its marks are the means around their 10% and 90% points. Its count includes its share of the bonds, so a formally empty shell has one too.", "What a shell has below the lowest energy that is counted, as in the 2s bands of N, O and F, is left out, so its count can be short.", "Energies are from the valence-band top, and states are counted down to −12 eV, or −17 for Hg 5d. A shell may have gaps between its marks, so its centre is a mean and needn't be a level. Weight in a distant band can pull a mark far out, and the centre too.", "The shares of the highest filled and the lowest empty state are means over any states that are degenerate with them. Those within 0.3 eV can differ, since a flatter band nearby can outweigh that state.", "The rest of the states lies in shells that aren't named, such as most elements' outer s, or in no orbital, as between the atoms. Most metals' empty p shells aren't projected on, so their neighbours' counts and shares take in part of that weight.", "These states are calculated without spin–orbit coupling, which would split Hg 5d.", "The remaining notes are on the crystal's structure and ground state.", "In a crystal of molecules, the gap in r²SCAN+rVV10 was typically 35 to 45% narrower than by G₀W₀ in our tests."], "values": {"filled_shells": {"Hg 5d": {"electrons_per_atom": 9.8, "centre_eV": -5.75, "lower_mark_eV": -7.5, "upper_mark_eV": -4.2}, "C 2p": {"electrons_per_atom": 2.7, "centre_eV": -4.48, "lower_mark_eV": -9.4, "upper_mark_eV": -0.6}, "O 2p": {"electrons_per_atom": 4.6, "centre_eV": -3.23, "lower_mark_eV": -6.5, "upper_mark_eV": -0.3}, "N 2p": {"electrons_per_atom": 3.6, "centre_eV": -3.14, "lower_mark_eV": -5.5, "upper_mark_eV": -2.1}, "H 1s": {"electrons_per_atom": 0.7, "centre_eV": -5.39, "lower_mark_eV": -9.6, "upper_mark_eV": -2.0}, "F 2p": {"electrons_per_atom": 5.2, "centre_eV": -5.95, "lower_mark_eV": -9.2, "upper_mark_eV": -3.1}}, "shares_within_0.3_eV_of_the_valence_band_top_percent": {"C 2p": 62, "O 2p": 20, "F 2p": 12, "H 1s": 3, "Hg 5d": 1, "the rest": 2}, "shares_within_0.3_eV_of_the_conduction_band_bottom_percent": {"C 2p": 75, "O 2p": 19, "N 2p": 1, "the rest": 4}, "shares_of_the_highest_filled_state_percent": {"C 2p": 82, "F 2p": 14, "O 2p": 2, "Hg 5d": 1, "the rest": 1}, "shares_of_the_lowest_empty_state_percent": {"C 2p": 76, "O 2p": 19, "the rest": 4}}, "structure": {"cell": {"a": 7.407, "b": 7.473, "c": 13.559, "beta": 97.84}, "sites": [["Hg", "2a", 0.0523, 0, 0.3383], ["Hg", "2a", 0.2833, 0.4351, 0.3889], ["C", "2a", 0.0355, 0.2056, 0.237], ["C", "2a", 0.0492, 0.9922, 0.8934], ["C", "2a", 0.0619, 0.5157, 0.1966], ["C", "2a", 0.0617, 0.8056, 0.4463], ["C", "2a", 0.0673, 0.6816, 0.855], ["C", "2a", 0.1039, 0.3768, 0.2631], ["C", "2a", 0.1125, 0.8226, 0.9203], ["C", "2a", 0.2872, 0.1267, 0.6977], ["C", "2a", 0.3857, 0.814, 0.7251], ["C", "2a", 0.3912, 0.9909, 0.7594], ["C", "2a", 0.4241, 0.3991, 0.089], ["C", "2a", 0.4321, 0.2223, 0.1232], ["C", "2a", 0.4754, 0.5232, 0.5029], ["C", "2a", 0.4741, 0.6796, 0.7839], ["C", "2a", 0.4878, 0.0334, 0.8527], ["O", "2a", 0.2767, 0.2839, 0.7205], ["N", "2a", 0.0599, 0.7051, 0.5112], ["N", "2a", 0.4099, 0.086, 0.4412], ["H", "2a", 0.2134, 0.076, 0.6265], ["H", "2a", 0.3093, 0.7828, 0.653], ["H", "2a", 0.3497, 0.4305, 0.0167], ["H", "2a", 0.364, 0.1176, 0.077], ["H", "2a", 0.4674, 0.5424, 0.7579], ["H", "2a", 0.5093, 0.6712, 0.122], ["F", "2a", 0.0975, 0.1305, 0.9533], ["F", "2a", 0.1281, 0.6818, 0.2171], ["F", "2a", 0.1315, 0.519, 0.8838], ["F", "2a", 0.2175, 0.7976, 0.0072]], "relaxed_in": "r²SCAN+rVV10", "starting_structure": "a measured one from the Crystallography Open Database"}, "ground_state": {"method": "r²SCAN+rVV10", "program": "our DFT code", "energy_above_hull_meV_per_atom": 440, "magnetic_order": "none"}, "run_times": {"this_property": ["Our DFT code, r²SCAN+rVV10 single point with density of states (60 atoms, 48 k-points, 320-point k-mesh for the density of states): 8.9 min on 16 vCPUs (Intel Xeon)."]}}